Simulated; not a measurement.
{"film": "amorphous In–Sc oxide (In:Sc = 5:1)", "defect": "one added H", "series": "Added H atoms in amorphous In–Sc oxide (In:Sc = 5:1), from site to site", "method": "Plane-wave PAW DFT in our DFT code, at the one k-point (¼, ¼, ¼) and at the film's own fixed lattice. r²SCAN found the structures, with the middle of a smooth cutoff at 330 eV in the searches and then at 540 eV. HSE06, DD-PBE0 and HISS are single points at those structures, at 510 eV. DD-PBE0 has 1/ε∞ = 0.246 of exact exchange, by the film's calculated ε∞, and HISS is a double range-separated hybrid. An even number of electrons was relaxed without spin, and then tested for a lower magnetic state in r²SCAN, but in the hybrids only at saddles with a narrow gap. \"HSE06, relaxed\" is no single point, but has each structure converged again in HSE06. At each charge DFT relaxed starting structures about the site, and for a full shell that stayed there a learned potential proposed more. The lowest form at the site was taken, which needn't be the lowest in the cell. Where hops were searched, it then settled, step by step, into any lower minimum that it reaches with its electrons kept, either over less than 0.2 eV or, if that minimum is no hop away, by a way no higher than its lowest hop. Values are for the settled form unless they say otherwise. H was searched throughout one sphere, of radius 3.5 Å about an O, so its forms lie at different places. At +1 it's a hydroxyl. At −1 it was searched as H⁻ on metal, and separately as a hydroxyl beside two electrons that metals trap within 4.2 Å of the H, and a level takes the lower of those in each method unless it says otherwise. That second search mostly began by drawing two metals together as the O between them made way, or by making room for a lone pair on any Sn, Sb or Ge. It had no learned potential, hops or settling, so how fast its form arises is unknown, and charge 0 wasn't started from it. A formation energy has the Fermi level at the conduction edge, counts O from ½O₂ and H from ½H₂ at rest, and has Kumagai and Oba's correction for a charge's images. A level (q/q′) is the Fermi level at which those charges tie. Levels are counted from the same method's conduction edge in the perfect cell, with its atoms at rest, so a negative one is in the gap and a positive one in the band. That edge is at Γ, from a 2×2×2 mesh. Electrons that spread over more than a quarter of the atoms are the band's, and give no value. Atoms' shares and charges, lengths and harmonic wavenumbers are r²SCAN's. A free energy adds the ideal gas and three modes for each atom that comes or goes, and no other change in the film's vibrations or edges. To see whether the glass itself had relaxed, each full shell's form was undone, with any missing O put back in the best of up to 25 holes. A form one hop away wasn't, and may include such a gain. It's the end of one of the lowest few hops, and others may end lower. A metal counts as bonded to O and to H within 2.65 and 2.45 Å for In and 2.7 and 2.5 Å for Sc. A bond to O is broken or made if it passes that by 0.15 Å on both sides. Coordinates are in Å from the O, the vacant site, the H or the middle of two H.", "film's_making": "The film is modelled by 6 cubic and periodic cells of 150 atoms, with no surface and no hydrogen of their own. They're fully oxidised (In at +3, Sc at +3), so no cation dopes them, and they have no carriers. A learned potential cooled each from a melt, at 30 K/ps from 1,900 to 700 K, at no pressure. Its cations began mixed at random, and cells so small can't show whether they would separate. 2 more of this film's cells were dropped for beginning to crystallise. r²SCAN relaxed the cells to zero pressure, though a cube keeps a shear stress, mostly of 1 to 2 GPa, and aged them: it put a vacancy (neutral, and +2) or a proton at each O, or a hydride beside each metal atom, relaxed, undid that and relaxed again, and kept forms that were over 0.04 eV lower with no O–O or metal–metal bond. A wider search can still find lower ones. A sputtered or ALD film isn't made so, and its structure may differ.", "known_errors": "A random sample of defects was repeated, across some tens of amorphous oxides of In or Sn with various other cations. At the same structures, 34 r²SCAN levels differed in VASP by 0.03 eV, and 70 formation energies by 0.05 (root mean squares; 2 and 4% of the gap). From each method's conduction edge, 136 levels lay on average 0.53 eV higher in r²SCAN than in the RPA with G₀W₀'s edge, and 0.38 higher in HSE06 (20 and 14% of G₀W₀'s gap). DD-PBE0's and HISS's differed from the RPA's by 2 and 4% of it (root mean squares), though their gaps are 19 and 23% wider. None of those was a one-electron level, or that of a hydroxyl's own search. At 16 sites in ten oxides with other cations than In, Ga and Zn, about 50% more starts were added to r²SCAN's search for a hydroxyl at −1. Fourteen kept their energy within 0.05 eV. One came out 0.09 eV higher, and one 0.74 lower, which lowers its level by about a third of r²SCAN's gap. The following tests are of the same methods in amorphous In–Ga–Zn oxides. At 34 sites r²SCAN's search was repeated with twice the effort and another seed. Of their 60 forms, 49 kept their energy within 0.05 eV. Seven came out lower, by up to 0.4 eV (about 30% of r²SCAN's gap), and four higher, by up to 0.75. Forms in five compositions were relaxed again in cells eight times as large, in r²SCAN at the lower cutoff and with no new search. Some bare vacancies then gave their electrons to the band, and fell by 0.4 to 1.5 eV (30% of r²SCAN's gap or more), so the small cell can hold forms that a film wouldn't. They were all three neutral ones whose filled level lay within 0.3 eV of the conduction edge, three of 13 from there to 0.7, and seven of nine at +1 within 0.6, but none of 13 deeper forms. With electrons kept at the defect, 39 levels moved by 0.05 eV (root mean square; 4% of that gap), and 81 formation energies by 0.06, but 20 others, in which more than five atoms move over 0.5 Å, by 0.18 (15%). Those tests were made before the hydroxyl was searched at −1. With about twice the starts its energy stayed within 0.05 eV at 17 of 24 sites, fell at six, by up to 0.3 eV (about 25% of r²SCAN's gap), and rose at one, by 0.4. A site then also starts from the whole cell's other minima, which lowered about one in eight, by a median of 0.3 eV and up to 1.2. Others may be missed by as much. In cells eight times as large, 20 forms with two electrons trapped beside one H were relaxed again too. Five of the nine whose filled level lay over r²SCAN's conduction edge or within 0.3 eV of it gave them to the band, but none of 11 deeper ones. With their electrons kept, their levels moved by 0.05 eV (root mean square; 3% of r²SCAN's gap). With the hydroxyl, 13 r²SCAN levels differed in VASP by 0.02 eV (2% of the gap), and 11 lay on average 0.57 eV over the RPA's, HSE06's 0.36 over, DD-PBE0's 0.04 under and HISS's 0.06 over (19, 12, 1 and 2% of G₀W₀'s gap). The correction for images puts its whole charge at the H, which by a model of two point charges lowers its level by about 0.02 eV.", "lab_check": "Nothing that this method gives for defects in this film has been checked against measurements. Against six measured amorphous oxides with Sn or Mg, HSE06's gaps were on average 31% too narrow, and HISS's and DD-PBE0's 12 and 15% off (root mean squares). What follows is of the same method in oxides of In, Ga and Zn alone. We found no measured thermodynamic level or formation energy of this defect in an amorphous film, so those and their trends with composition are unchecked. r²SCAN and HSE06 make H a shallow donor in crystalline ZnO, In₂O₃ and β-Ga₂O₃, as H or muonium is observed to be, while DD-PBE0 and HISS put its (+1/−1) level 0.3 eV under β-Ga₂O₃'s conduction edge. In dense amorphous InGaZnO₄ each method makes the lowest H⁺ stabler than the lowest H⁻ up to the conduction edge, in all eight cells, and in HSE06 no neutral atom was stable at any of 58 sites, as measured carriers and muons imply. A hydroxyl beside two trapped electrons, which was searched after that check, is stabler than the cell's lowest H⁺ at the edge in one of them in DD-PBE0 and HISS, and in none in r²SCAN or HSE06. With no bar set, H⁻'s filled level there (at the 50 or so sites where it stood out from the valence band) was on average 27% shallower in HSE06 than a measured state that grows with H but may be OH's, and 3 to 6% deeper in HISS and DD-PBE0. Five of hydrogen's harmonic wavenumbers in crystalline ZnO and In₂O₃ were 5.3% from measured ones in r²SCAN (root mean square, with the stretches' anharmonicity taken out), which just misses our bar of 5%. HSE06's gap of amorphous InGaZnO₄ is 21% under measured ones, and DD-PBE0's and HISS's are 8 to 9% over.", "cell": {"atoms": "In50 Sc10 O90", "side_Å": 12.49, "film's_density_g/cm³": 6.45}, "site": "cell 1, site 82, an O that was chosen at random, apart from its cell's others", "cell's_gap_eV": {"r²SCAN": 1.65, "HSE06": 2.55, "DD-PBE0": 3.21, "HISS": 3.41, "HSE06, relaxed": 2.61}, "calculated_static_permittivity_in_the_correction": 18.0, "charges": [{"charge": "+1", "starting_structures": "61, of which 13 went to another place or bonding", "hydrogen_is": "a hydroxyl", "hydrogen": [{"nearest_O_Å": 0.98, "next_O_Å": 1.98, "between_those_O_Å": 2.72, "nearest_O's_metals": "In at 2.13 Å (5 O), In at 2.17 Å (6 O)", "Bader_charge_e": 0.62}], "from_the_chosen_site_Å": 2.97, "film's_change": {"furthest_move": "In by 0.86 Å", "move_over_0.5_Å": "3 In and 4 O", "bonds_broken": "7 In–O", "bonds_made": "5 In–O"}, "atoms_within_3.5_Å_xyz": "H 0.00 0.00 0.00; O -0.96 -0.11 -0.17; O 1.11 -0.60 1.53; O 0.87 2.15 0.25; In -1.62 0.72 1.67; In -1.43 0.79 -2.09; O 0.69 0.59 -2.55; O 2.76 -0.15 -0.81; In 0.54 -2.61 1.12; O 0.65 -2.60 -1.21; In 2.14 1.85 -1.38; In 1.79 -1.26 -2.34; In -1.55 -2.60 -1.36; O -1.59 -2.91 0.70; In 3.19 -0.72 1.12", "H's_wavenumbers_cm⁻¹": [3502, 1048, 711], "formation_energy_eV": {"r²SCAN": -0.96, "HSE06": -0.91, "DD-PBE0": -0.61, "HISS": -0.64, "HSE06, relaxed": -0.88}, "of_which_the_images'_correction_in_r²SCAN_eV": 0.1, "a_lower_form_one_hop_away": {"hop": "the proton moves to another O", "barrier_in_r²SCAN_eV": 0.93, "formation_energy_eV": {"r²SCAN": -1.28, "HSE06": -1.22, "DD-PBE0": -0.92, "HISS": -0.96, "HSE06, relaxed": -1.18}}}, {"charge": "0", "searched_without": "any start from the hydroxyl beside trapped electrons, which with one electron may be a form too, and the lowest", "starting_structures": "2, of which 2 gave electrons to the conduction band", "no_form": "r²SCAN found none here, and the hybrids weren't tried."}, {"charge": "−1", "searched_as": "H⁻ on metal", "starting_structures": "45, of which 5 went to another place or bonding and 14 gave electrons to the conduction band", "hydrogen_is": "H on metal", "hydrogen": [{"nearest_O_Å": 2.327, "its_metals": "In at 1.79 Å (5 O)", "Bader_charge_e": -0.44}], "from_the_chosen_site_Å": 2.48, "film's_change": {"furthest_move": "O by 0.51 Å", "move_over_0.5_Å": "1 O"}, "atoms_within_3.5_Å_xyz": "H 0.00 0.00 0.00; In -1.04 1.45 -0.12; O 0.38 -2.08 0.97; In 0.65 -2.09 -1.14; O 1.00 2.12 -0.88; O -2.38 0.23 1.10; O 0.54 -0.42 -2.59; In -1.94 -1.91 0.84; O -1.47 -2.18 -1.18; In 2.26 0.76 -1.93; O -0.07 2.76 1.38; O -1.95 1.32 -2.10; Sc 1.24 -1.26 2.63; O 2.76 -1.21 -1.01; O 1.90 1.10 2.47; In 2.10 2.44 0.87; O -0.28 -0.10 3.33", "H's_wavenumbers_cm⁻¹": [1582, 794, 513], "highest_filled_Kohn–Sham_level_with_over_8%_on_H,_where_near_or_over_the_valence_edge_eV": {"r²SCAN": -0.85, "HSE06": -1.55, "DD-PBE0": -2.21, "HISS": -2.23, "HSE06, relaxed": -1.63}, "formation_energy_eV": {"r²SCAN": 1.6, "HSE06": 1.51, "DD-PBE0": 1.2, "HISS": 1.18, "HSE06, relaxed": 1.47}, "of_which_the_images'_correction_in_r²SCAN_eV": 0.07, "to_add_for_a_free_energy_eV": {"for its H, against 0.05 bar of H₂": {"100 °C": 0.29, "250 °C": 0.41}}}, {"charge": "−1", "searched_as": "a hydroxyl beside two trapped electrons", "starting_structures": "74, of which 52 gave electrons to the conduction band, 7 went to another place or bonding and 6 trapped their charge elsewhere in the film. The structure given was relaxed from a minimum of another search in this cell", "hydrogen_is": "a hydroxyl", "hydrogen": [{"nearest_O_Å": 0.983, "next_O_Å": 1.83, "between_those_O_Å": 2.81, "nearest_O's_metals": "Sc at 2.15 Å (6 O), In at 2.28 Å (6 O), In at 2.43 Å (5 O)", "Bader_charge_e": 0.59}], "trapped_electrons": {"of_the_highest_filled_level": "In with 4 O has 20% (and gains 0.62 e), In with 3 O has 16% (and gains 0.55 e)", "closest_of_those_metals": "In–In at 2.71 Å, against 3.83 in the perfect film"}, "from_the_chosen_site_Å": 3.49, "film's_change": {"furthest_move": "In by 1.26 Å", "move_over_0.5_Å": "1 In and 2 O", "bonds_broken": "4 In–O"}, "atoms_within_3.5_Å_xyz": "H 0.00 0.00 0.00; O -0.90 0.32 -0.25; O 1.75 -0.37 0.40; Sc -0.55 2.34 -0.89; In 1.52 -1.85 -1.01; O -0.79 -0.16 2.54; In -2.36 -0.56 1.27; In 1.42 -0.17 2.48; O -0.30 -2.91 -0.96; In -2.24 -0.26 -2.19; O 0.52 1.74 -2.66; O -0.66 -1.14 -3.10; O 1.41 3.04 -0.42; O 1.02 1.97 2.68", "H's_wavenumbers_cm⁻¹": [3353, 943, 894], "trapped_electrons'_Kohn–Sham_level_eV": {"r²SCAN": -0.44, "HSE06": -0.98, "DD-PBE0": -1.61, "HISS": -1.49, "HSE06, relaxed": -1.11}, "formation_energy_eV": {"r²SCAN": 1.38, "HSE06": 0.92, "DD-PBE0": 0.63, "HISS": 0.5, "HSE06, relaxed": 0.87}, "of_which_the_images'_correction_in_r²SCAN_eV": 0.06, "relaxed_at_+1,_in_r²SCAN_at_the_lower_cutoff": {"over_the_form_given_at_+1_eV": 0.67, "film's_furthest_atom_from_its_first_place_Å": 0.3}}], "level_(+1/−1)_from_the_conduction_edge_eV": {"r²SCAN": 1.17, "HSE06": 0.91, "DD-PBE0": 0.62, "HISS": 0.57, "HSE06, relaxed": 0.87}, "that_level_with_each_form_at_−1_eV": {"searched as H⁻ on metal": {"r²SCAN": 1.28, "HSE06": 1.21, "DD-PBE0": 0.91, "HISS": 0.91, "HSE06, relaxed": 1.17}, "searched as a hydroxyl beside two trapped electrons": {"r²SCAN": 1.17, "HSE06": 0.91, "DD-PBE0": 0.62, "HISS": 0.57, "HSE06, relaxed": 0.87}}, "that_level_with_the_lower_forms_one_hop_away_eV": {"r²SCAN": 1.33, "HSE06": 1.07, "DD-PBE0": 0.77, "HISS": 0.73, "HSE06, relaxed": 1.02}, "stable_charge_at_the_conduction_edge,_before_any_hop": {"r²SCAN": "+1", "HSE06": "+1", "DD-PBE0": "+1", "HISS": "+1", "HSE06, relaxed": "+1"}, "those_methods_agree_on_it": true, "notes": ["At charge +1, the film doesn't go back once the defect is undone, but in r²SCAN stays 0.14 eV over where it began."], "note_on_the_runs": "A run of rough relaxations has up to four, with the time of all and the steps of the longest.", "run_times": ["rough r²SCAN relaxations of a search, in our DFT code, 56 runs (150 to 151 atoms): 57 to 1,769 s each on 4 vCPUs (AMD EPYC, AMD EPYC 9755, Intel Xeon).", "relaxations with a learned potential, and not DFT, 2 runs (151 atoms): 7 to 14 s each on one shared H100.", "r²SCAN relaxation and single point, in our DFT code, 5 runs (150 to 151 atoms): 230 to 482 s each on 8 vCPUs (AMD EPYC, AMD EPYC 9755, Intel Xeon).", "single points in HSE06, DD-PBE0, HISS, with the search for lower states, in our DFT code, 3 runs (150 to 151 atoms): 897 to 1,086 s each on 16 vCPUs (AMD EPYC, Intel Xeon).", "HSE06 relaxation and single point, in our DFT code, 3 runs (150 to 151 atoms): 350 to 557 s each on 16 vCPUs (AMD EPYC, Intel Xeon).", "r²SCAN force constants by finite differences, in our DFT code, 3 runs (151 atoms): 228 to 584 s each on 8 vCPUs (AMD EPYC, AMD EPYC 9755).", "the molecule H₂ in each method, in our DFT code (2 atoms): 141 s on 8 vCPUs (AMD EPYC).", "single points in HSE06, DD-PBE0, HISS, with the search for lower states, in our DFT code (151 atoms): 42 s on one H100.", "HSE06 relaxation and single point, in our DFT code (151 atoms): 21 s on one H100.", "single points in r²SCAN, HSE06, DD-PBE0, HISS, with the search for lower states, in our DFT code (150 atoms): 2,241 s on 32 vCPUs (AMD EPYC).", "single points in HSE06, with the search for lower states, in our DFT code (150 atoms): 34 s on one H100."]}